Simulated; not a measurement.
{"formula": "TlSbF6", "space_group": "R-3m", "property": "lattice thermal conductivity", "of": {"temperature_K": 300}, "method": {"name": "harmonic phonons by finite displacements in r²SCAN", "program": "Our DFT code for the forces and phonopy 4.13 for the interpolation, with our own scripts for the force constants and sums", "known_error": "In our tests of r²SCAN, 11 of 136 crystals with a measured structure had an imaginary mode, and in 7 crystals whose lowest mode was at 20i to 73i cm⁻¹, VASP's lay within 9 cm⁻¹ of it."}, "notes": ["The vibrations are calculated without spin–orbit coupling, which can shift them with such heavy atoms.", "The remaining notes are on the crystal's structure and ground state.", "A real form can lie above another if it is made at high pressure or temperature. DFT can also misrank two forms, as r²SCAN puts rutile above anatase, and hcp Co above bcc.", "Without spin–orbit coupling, the gap in r²SCAN of a halide of Tl or Pb is typically about 10% too narrow."], "caution": "Some of these results are doubtful; see the notes after them.", "values": {"conductivity_W_per_m_K": null}, "structure": {"cell": {"a": 7.754, "c": 7.717}, "sites": [["Tl", "3a", 0, 0, 0], ["Sb", "3b", 0, 0, 0.5], ["F", "18h", 0.114, 0.886, 0.6451]], "relaxed_in": "r²SCAN", "starting_structure": "a calculated one from the Materials Project"}, "ground_state": {"method": "r²SCAN", "program": "our DFT code", "energy_above_hull_meV_per_atom": 6, "magnetic_order": "none"}, "notes_on_the_results": {"notes": ["No conductivity was calculated, since the Boltzmann equation needs every phonon to be real.", "There are imaginary modes at 1 of the 6 wavevectors that were calculated. The lowest calculated mode is 45i cm⁻¹ at Γ. It has 100% of its kinetic energy on F, and moves the atoms mostly perpendicular to c. F moves furthest. So the crystal would distort at 0 K, unless zero-point motion prevents it. Heat can make such a structure stable, which harmonic phonons can't show.", "The remaining notes are on the crystal's structure and ground state.", "The crystal lies 6 meV per atom above another structure of this formula, one built by analogy with a form of TlAsF₆, in space group R-3."]}, "run_times": {"this_property": ["Our DFT code, r²SCAN single point, 28 runs: from 7 s (8 atoms, 128 k-points) to 32 s (16 atoms, 64 k-points) on 4 vCPUs (AMD EPYC), summing to 10 min.", "Our DFT code, r²SCAN single point, 11 runs (32 atoms, 32 k-points): 9 to 19 s each on 16 vCPUs (AMD EPYC), summing to 2.6 min.", "Our DFT code, r²SCAN DFPT permittivity and Born charges with their ground state (8 atoms, 80 k-points, further k-points of its own for the field's response): 18 s on 4 vCPUs (AMD EPYC).", "phonopy, phonon spectrum and thermal properties from given force constants (8 atoms): 2 s on 4 vCPUs (AMD EPYC).", "phonopy, phonon density of states from given force constants (8 atoms): 2 s on 4 vCPUs (AMD EPYC).", "Together these used 84 vCPU-minutes."]}}